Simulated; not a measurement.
{"title": "The residual resistivity of IrSi (MnP type) with a long-range order of 0.50", "composition, at.%": {"Si": 50.0, "Ir": 50.0}, "the perfect crystal": "IrSi (MnP type), Pnma (62)", "series": ["The residual resistivity of IrSi (MnP type) as it loses its order", "The residual resistivity of silicides with a long-range order of about 0.5"], "method": "The Kubo–Greenwood formula, summed by our own script on the levels and velocities of plane-wave PAW DFT in VASP 6.6.1, in r²SCAN, PBEsol and LDA, all on structures that PBEsol relaxed at 400 eV on 2×2×2 k-points. Each method has one self-consistent run on each cell, on 8 other inequivalent k-points, at 400 eV, with a Gaussian smearing of 0.1 eV and the PBE PAW datasets Si and Ir. The runs have no spin, and no moments were tried. A periodic cell conducts perfectly by itself, so each one's conductivity, as a mean over directions, was summed with an added scattering rate η of 0.1 to 0.5 eV (a Lorentzian's half width), and fitted to 1/(ρ + aη) + cη. The result is the cells' mean ρ, and the extrapolation is our own. The atoms are at rest, so it leaves out phonons, as well as grain boundaries, surfaces, spin–orbit coupling and localisation beyond the cell.", "structures found by": "Three supercells of different shapes each had 100 Si and 100 Ir sites. In each, 25 random atoms of each element swapped places. The long-range order is 1 less the shares of each element's sites that hold the other, so that 0 is random. Each cell was shaken and relaxed on the learned potential PET-MAD, and PBEsol then relaxed its atoms and its cell. The disorder is frozen in, and wasn't annealed. We didn't calculate whether the crystal would hold so much, or would hold it in this form, so a real film may instead have other defects, clusters or a second phase.", "our tests": "We compared about 680 of our results with about 3 defects for each 100 sites, in PBEsol, with the dilute limit by another method and program, which they needn't match exactly. In hosts with ample carriers, about 530 defects with no spin gave a median of 0.99 times that limit, with four fifths between 0.78 and 1.22 times, and all between 0.3 and 2.5. Another 70 weak scatterers, whose limit is under 5 µΩ·cm, gave 0.8 to 2.3 times, and 34 that were run with spin 0.2 to 1.9. In semimetals and other hosts with few carriers, 46 gave 0.1 to 3.3 times. That leaves out the cases that we call unresolved and ten whose guests lay in another place, and no larger amount was compared. The functionals share these errors, so their spread is no bound on them.", "lab check": "This method narrowly passed its lab check on crystals. r²SCAN (or PBEsol, for three with moments) was off by a factor of 1.32 on average, where our limit for passing is 1.35, against the measured residual resistivities of 21 crystals with 2 to 26% of vacancies or solutes. It gave 0.6 to 1.3 times the measured value, but 3.5 times for one nitride whose perfect crystal is unstable. It put in the right order all ten pairs that differ only in amount, and whose measured values differ by over 20%. None had interstitials or exchanged atoms, and none was of NiAl, TiN, Ru, Mo, Rh or Ir.", "doubts": ["Some of these results are doubtful; see the notes after them."], "results": {"r²SCAN": {"the residual resistivity, in µΩ·cm": 325, "the same from each cell alone, µΩ·cm": [306, 326, 342], "the same from η of 0.2 to 0.6 eV, µΩ·cm": 319, "states at the Fermi level, per eV and atom": 0.33, "the perfect crystal's states there": 0.33, "energy over the perfect crystal, eV per atom": 0.34}, "PBEsol": {"the residual resistivity, in µΩ·cm": 306, "the same from each cell alone, µΩ·cm": [292, 308, 317], "the same from η of 0.2 to 0.6 eV, µΩ·cm": 300, "states at the Fermi level, per eV and atom": 0.36, "the perfect crystal's states there": 0.36, "energy over the perfect crystal, eV per atom": 0.322}, "LDA": {"the residual resistivity, in µΩ·cm": 300, "the same from each cell alone, µΩ·cm": [286, 303, 312], "the same from η of 0.2 to 0.6 eV, µΩ·cm": 295, "states at the Fermi level, per eV and atom": 0.36, "the perfect crystal's states there": 0.36, "energy over the perfect crystal, eV per atom": 0.324}}, "the methods' range, as % of their mean": 8, "each element's rough share of the states at the Fermi level within the atoms' spheres, in r²SCAN, %": {"Si": 11, "Ir": 89}, "the relaxed cells, in PBEsol": {"density, g/cm³": 12.5, "the perfect crystal's density, g/cm³": 13.0, "swelling over the perfect crystal with as many sites, % by volume (unsure by 0.5 points or more)": 4.3, "the largest principal strain of any cell against the perfect crystal, at equal volumes, % (unsure by up to 2 points)": 10.8, "rms move of the atoms from their sites, Å": 0.84, "shortest and typical distance from an atom of the first element to the nearest of the second, Å": {"Ir–Ir": [2.52, 2.74], "Ir–Si": [2.24, 2.35], "Si–Si": [2.3, 2.59]}}, "the first cell": {"vectors, Å": [[-5.178, -3.55, 12.141], [-5.274, 13.756, -0.161], [-11.316, -7.125, -6.499]], "atoms, Å": [["Si", -10.19, -3.02, -2.82], ["Si", -11.77, -5.31, 8.19], ["Si", -6.14, -2.37, -1.15], ["Si", -14.89, -4.4, 6.66], ["Si", -11.34, -0.91, 8.41], ["Si", -7.36, 0.08, -0.94], ["Si", -14.51, -1.21, 7.7], ["Si", -10.19, 2.9, -1.31], ["Si", -7.87, 0.29, -3.48], ["Si", -12.24, 0.73, 5.33], ["Si", -13.89, 2.46, -0.33], ["Si", -10.71, 0.04, 0.73], ["Si", -16.09, 1.4, 4.16], ["Si", -11.49, 2.49, 8.3], ["Si", -15.0, 3.2, 2.52], ["Si", -11.58, 5.78, 2.21], ["Si", -13.18, 3.37, 4.89], ["Si", -14.76, 5.86, 0.0], ["Si", -13.78, 5.2, 3.32], ["Si", -9.99, 7.37, -3.23], ["Si", -12.46, 6.03, 7.51], ["Si", -7.1, 7.57, -0.88], ["Si", -14.74, 5.36, 5.69], ["Si", -11.09, 9.61, 2.2], ["Si", -12.82, 7.94, 4.93], ["Si", -12.36, 7.33, 9.7], ["Si", -9.62, -5.01, 6.53], ["Si", -10.46, -2.79, 3.26], ["Si", -7.56, -2.94, 5.47], ["Si", -9.04, -2.0, 0.09], ["Si", -7.36, -2.09, 2.14], ["Si", -9.89, -3.71, 9.17], ["Si", -6.47, -0.55, 8.29], ["Si", -9.26, -1.17, 6.32], ["Si", -7.38, -1.88, 10.03], ["Si", -7.91, 2.28, 0.36], ["Si", -5.9, -0.22, 1.59], ["Si", -9.31, 0.78, 9.13], ["Si", -5.93, 2.91, 8.7], ["Si", -7.18, 0.86, 11.66], ["Si", -9.08, 2.82, 6.3], ["Si", -15.15, -4.98, 0.21], ["Si", -9.99, 3.27, 2.48], ["Si", -6.6, 4.98, 3.3], ["Si", -7.03, 4.49, 5.73], ["Si", -9.09, 5.88, -0.08], ["Si", -10.7, 5.18, 4.4], ["Si", -9.95, 4.49, 9.32], ["Si", -17.9, -0.85, 1.84], ["Si", -18.62, -2.93, 4.99], ["Si", -9.01, 6.06, 6.89], ["Si", -9.63, 7.82, 3.24], ["Si", -6.28, 9.24, 1.19], ["Si", -7.62, 7.87, 5.81], ["Si", -9.08, 9.27, 0.03], ["Si", -6.08, 5.89, 0.67], ["Si", -9.84, 8.04, 10.08], ["Si", -18.64, 0.91, 4.85], ["Si", -16.06, 0.95, 0.57], ["Si", -9.04, 10.84, 4.12], ["Si", -17.32, 6.02, -3.85], ["Si", -18.14, 3.95, -0.97], ["Si", -2.6, -1.29, 0.14], ["Si", -6.3, -0.04, 5.79], ["Si", -7.65, 11.17, 2.21], ["Si", -4.38, -2.22, 9.02], ["Si", -17.06, 5.96, 2.07], ["Si", -18.13, 4.05, 5.15], ["Si", -3.48, -1.06, 6.55], ["Si", -4.95, 0.8, 3.76], ["Si", -12.52, -3.96, -3.8], ["Si", -12.95, -6.19, -0.78], ["Si", -5.04, 2.03, 0.36], ["Si", -11.93, -5.85, -5.19], ["Si", -2.72, 0.97, 2.43], ["Si", -15.16, -6.18, 3.39], ["Si", -9.5, -4.43, 1.42], ["Si", -12.99, -6.31, 5.17], ["Si", -12.35, -4.66, 2.59], ["Si", -12.36, -0.46, -2.75], ["Si", -10.92, -3.14, -5.64], ["Si", -3.06, 4.48, 2.29], ["Si", -15.2, -2.51, 4.13], ["Si", -13.04, -3.11, 5.74], ["Si", -14.65, -0.91, -0.89], ["Si", -17.2, -0.91, 4.33], ["Si", -13.69, -1.9, 1.97], ["Si", -5.01, 8.16, 2.77], ["Si", -11.84, 2.29, -3.4], ["Si", -15.1, 2.61, -6.11], ["Si", -16.33, 2.3, -1.63], ["Si", -13.74, 0.95, -4.89], ["Si", -15.18, 4.38, -2.93], ["Si", -12.02, 5.79, -3.96], ["Si", -20.35, 2.5, 6.04], ["Si", -16.79, 0.23, 6.62], ["Si", -10.31, -5.79, -1.57], ["Si", -11.63, 9.37, -3.78], ["Si", -12.7, 7.59, -0.64], ["Si", -13.66, 7.9, -4.35], ["Ir", -11.16, -6.82, 6.48], ["Ir", -11.12, -1.52, -1.14], ["Ir", -13.88, -6.58, 7.45], ["Ir", -8.25, -1.72, -2.23], ["Ir", -10.26, 0.43, -3.43], ["Ir", -11.14, -3.1, 7.28], ["Ir", -8.1, 2.18, -2.12], ["Ir", -15.66, -0.49, 2.64], ["Ir", -11.92, 2.02, 1.72], ["Ir", -13.8, 0.39, 0.85], ["Ir", -13.73, 1.4, 3.59], ["Ir", -10.31, 4.24, -3.4], ["Ir", -6.38, 3.7, -0.84], ["Ir", -15.01, 1.71, 6.14], ["Ir", -10.37, 0.83, 6.84], ["Ir", -11.04, 6.16, -1.54], ["Ir", -13.0, 0.67, 7.72], ["Ir", -8.22, 5.95, -2.34], ["Ir", -10.78, 4.25, 0.54], ["Ir", -16.26, 4.76, 3.86], ["Ir", -13.38, 4.33, 1.13], ["Ir", -10.8, 4.42, 7.1], ["Ir", -10.89, 9.01, -1.58], ["Ir", -13.56, 3.99, 7.17], ["Ir", -8.3, 8.89, -2.35], ["Ir", -14.79, 7.14, 4.1], ["Ir", -7.36, -3.79, 0.52], ["Ir", -10.74, 7.62, 1.0], ["Ir", -11.39, -4.51, 4.79], ["Ir", -13.52, 7.22, 1.59], ["Ir", -8.3, -4.19, 3.47], ["Ir", -9.73, -6.2, 9.09], ["Ir", -10.54, 9.42, 8.31], ["Ir", -10.77, 7.11, 5.74], ["Ir", -4.99, -0.31, -0.6], ["Ir", -12.74, 8.34, 7.33], ["Ir", -7.75, -4.28, 10.0], ["Ir", -5.62, -1.48, 3.82], ["Ir", -4.5, -2.42, 1.23], ["Ir", -11.26, -1.49, 5.08], ["Ir", -8.62, -1.45, 3.95], ["Ir", -2.77, 1.13, 0.14], ["Ir", -5.58, -2.08, 6.71], ["Ir", -9.68, -1.37, 10.1], ["Ir", -8.17, -2.59, 7.79], ["Ir", -9.8, 0.95, 3.05], ["Ir", -6.6, 1.88, 2.45], ["Ir", -8.27, 0.88, 5.09], ["Ir", -10.93, 2.79, 4.69], ["Ir", -8.31, -0.02, 1.27], ["Ir", -8.2, 3.31, 4.05], ["Ir", -10.53, 2.53, 10.53], ["Ir", -7.4, 1.45, 7.62], ["Ir", -7.86, 2.47, 10.1], ["Ir", -5.21, 4.01, 1.66], ["Ir", -8.03, 4.36, 1.43], ["Ir", -8.39, 6.14, 4.4], ["Ir", -16.51, -2.41, 0.62], ["Ir", -10.84, 5.99, 10.97], ["Ir", -7.96, 4.23, 7.94], ["Ir", -8.15, 6.07, 10.19], ["Ir", -10.94, 9.51, 4.52], ["Ir", -7.9, 7.44, 1.41], ["Ir", -7.21, 9.22, 3.74], ["Ir", -17.22, 2.2, 2.29], ["Ir", -8.85, 9.79, 6.22], ["Ir", -5.47, -3.37, 11.21], ["Ir", -8.22, 7.96, 8.08], ["Ir", -19.48, 2.73, 3.68], ["Ir", -5.75, 11.65, 0.83], ["Ir", -2.75, -0.72, 4.2], ["Ir", -16.08, 3.66, 0.29], ["Ir", -16.76, -7.77, 4.14], ["Ir", -18.67, 4.32, 1.41], ["Ir", -13.79, -8.05, 3.81], ["Ir", -5.74, 2.27, 5.4], ["Ir", -14.42, -4.88, -2.14], ["Ir", -14.78, -4.04, 2.37], ["Ir", -11.07, -6.08, 0.77], ["Ir", -16.48, -4.92, 4.86], ["Ir", -13.79, -6.55, 1.45], ["Ir", -4.51, 4.47, 4.32], ["Ir", -13.82, -2.96, -0.12], ["Ir", -3.59, 6.02, 0.51], ["Ir", -5.59, 7.02, 5.0], ["Ir", -14.58, -0.5, -3.23], ["Ir", -11.97, -0.54, 2.65], ["Ir", -11.34, -2.99, 1.1], ["Ir", -14.03, -0.94, 5.46], ["Ir", -11.84, 1.23, -1.05], ["Ir", -16.62, -2.21, 6.2], ["Ir", -14.23, 2.27, -2.87], ["Ir", -12.43, 3.93, -1.56], ["Ir", -16.54, 5.74, -1.65], ["Ir", -13.97, 4.44, -4.94], ["Ir", -13.78, 6.26, -2.43], ["Ir", -15.0, -8.86, 6.16], ["Ir", -16.46, 4.03, 6.81], ["Ir", -11.86, -4.06, -1.56], ["Ir", -8.35, -4.56, -2.19]]}, "notes_on_the_results": {"doubts": ["Above about 300 µΩ·cm, localisation and the functionals' too small gaps matter, so the true value may be far higher.", "In our other runs, in r²SCAN and PBEsol, this crystal distorted throughout a point defect's cell, so part of the value may come from the host's own distortion.", "In the relaxation up to 54% of a cell's atoms on sites moved by over 0.6 Å, so the lattice has partly rebuilt itself, and the name says only how it began.", "A cell changed its shape by 11%, which a film's surroundings might not allow.", "A relaxation stopped early, with forces of up to 0.36 eV/Å and pressures of up to 0.1 GPa."]}, "run_times": ["relaxations with the learned potential PET-MAD, and not DFT, 4 runs (200 atoms): 49 to 530 s each on 4 vCPUs (Intel Xeon).", "PBEsol relaxation, in VASP, 10 runs (200 atoms): 632 to 5,738 s each on 32 vCPUs (AMD EPYC, Intel Xeon).", "r²SCAN single point with optical matrix elements, in VASP, 6 runs (200 atoms): 1,287 to 4,041 s each on 32 vCPUs (AMD EPYC, Intel Xeon).", "PBEsol single point with optical matrix elements, in VASP, 6 runs (200 atoms): 1,130 to 3,636 s each on 32 vCPUs (AMD EPYC, Intel Xeon).", "LDA single point with optical matrix elements, in VASP, 6 runs (200 atoms): 1,239 to 2,558 s each on 32 vCPUs (AMD EPYC, Intel Xeon)."]}